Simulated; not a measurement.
{"formula": "Pd2HfAl", "space_group": "Fm-3m", "property": "sound speeds, the Debye temperature, and rough estimates of the thermal conductivity", "method": {"name": "Christoffel's equation for sound, starting from the crystal as relaxed in OFR2", "program": "VASP 6.6.1", "run_in": "OFR2", "by_quantity": ["Debye temperature, longitudinal speed of sound, transverse speed of sound: OFR2, from the elastic constants"], "in_general": "The elastic constants, from strained cells in the ground state's own method, give the speeds and the Debye temperature. Cahill's model gives the conductivity of a glass, and Slack's formula a rough one for the crystal, with no scattering calculated and the anharmonicity guessed from Poisson's ratio. In our test on 51 measured crystals, with r²SCAN's elastic constants, Slack's was typically off by a factor of 2.6, either way. The ground state's own program gives the stresses. Our own scripts fit the elastic constants to them, and apply the published formulas."}, "caution": "Some of these results are doubtful; see the notes after them.", "structure": {"cell": {"a": 6.353}, "sites": [["Pd", "8c", 0.25, 0.25, 0.25], ["Hf", "4a", 0, 0, 0], ["Al", "4b", 0.5, 0.5, 0.5]], "relaxed_in": "OFR2", "starting_structure": "a calculated one from the Materials Project"}, "values": {"longitudinal_sound_speed_of_a_polycrystal_in_km/s": 4.32, "shear_sound_speed_of_a_polycrystal_in_km/s": 1.39, "Debye_mean_of_the_sound_speeds_in_km/s": 1.58, "highest_sound_speed_in_any_direction_in_km/s": 4.37, "lowest_sound_speed_in_any_direction_in_km/s": 1.23, "acoustic_impedance_of_a_polycrystal_in_MRayl": 46.8, "Debye_temperature_from_the_elastic_constants_in_K": 187, "least_lattice_thermal_conductivity_at_300_K_by_Cahill's_model_in_W/(m_K)": 0.58, "lattice_thermal_conductivity_at_300_K_by_Slack's_formula_in_W/(m_K)": null}, "notes_on_the_results": {"notes": ["Sound, from the elastic constants by VASP's OFR2: in a polycrystal 4.32 km/s lengthwise and 1.39 in shear, from a bulk modulus of 174 GPa, a shear modulus of 21.0 GPa and a density of 10.83 g/cm³. Its acoustic impedance is 46.8 MRayl.", "The three waves' speeds in km/s are 4.25, 1.52 and 1.52 along a. Over all directions they range from 1.23 to 4.37.", "Debye temperature: 187 K, from a mean speed of 1.58 km/s, which is over the single crystal's directions and weights the slowest waves most.", "Cahill's model gives 0.58 W/(m K) at 300 K for the conductivity that its lattice would have as a glass, which is roughly the least that it could have.", "In OFR2 it is a metal, whose electrons carry and scatter heat, so Slack's estimate is left out.", "A strain moves atoms by up to 0.07 Å, so a constant may depend on the strain's size."]}, "run_times": {"this_calculation": ["The learned potential PET-OMat, finite-difference Hessian to precondition DFT's relaxation, 3 runs (4 atoms): 1 to 13 s each on 4 vCPUs (AMD EPYC), summing to 25 s.", "VASP, OFR2 relaxation in a fixed cell for the elastic constants, 2 runs (4 atoms, 17×17×17 k-mesh): 6.8 min (3 steps) and 11 min (5 steps) on 32 vCPUs (AMD EPYC).", "VASP, OFR2 relaxation in a fixed cell for the elastic constants (4 atoms, 17×17×17 k-mesh, 1 step): 69 s on 16 vCPUs (Intel Xeon).", "VASP, OFR2 single point for the elastic constants (4 atoms, 17×17×17 k-mesh): 80 s on 16 vCPUs (AMD EPYC).", "Together these used 10 vCPU-hours."]}}